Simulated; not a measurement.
{"formula": "Mg4RhCu", "space_group": "P4/mmm", "property": "optical response and colour of a metal", "method": {"name": "r²SCAN", "program": "dft", "known_error": "In our tests on 21 metals, its reflectance near 633 nm missed the measured one by 4 percentage points in the median, but by 19 to 28 in copper, TiN and AuAl₂, and in an earlier test by 38 in VN."}, "notes": ["The spectrum is that of independent particles, without local fields or spin–orbit coupling. The free electrons' damping isn't calculated, but taken as 0.1 eV. The transitions between bands are smeared by 0.1 eV, and their lifetimes, which would smooth peaks and dips, are left out.", "A reflectance is a flat surface's at normal incidence, and the colour is that of its mirror reflection in daylight. They and ε are means over polarisations. The film is free-standing and has that mean ε, and the sunlight is AM1.5G. The sphere is far smaller than the wavelength, and a value for a range is a mean over photon energy. The dip is the lowest clear local minimum from 390 to 750 nm, and its place is only rough.", "The lowest plasmon is taken as the first energy at which ε₁ rises through zero with an ε₂ under 2, or under 5 if that zero is sharp. The strongest peak of energy loss can lie far higher. Over 8 eV ε₁ often grazes zero, so the plasmon can be many eV wide, and another zero could have counted. Its energy hasn't been tested against measurement."], "values": {"unscreened_plasma_energy_of_free_electrons_eV": 6.09, "least_unscreened_plasma_energy_over_polarisations_eV": 5.56, "polarisation_of_plasmon_and_onset": "across c", "lowest_plasmon_eV": 12.42, "interband_onset_eV": null, "reflectance_percent": {"450 nm": 64, "550 nm": 62, "633 nm": 63, "650 nm": 65}, "permittivity_at_633_nm": {"ε1": -8.4, "ε2": 16}, "dip_in_reflectance": {"wavelength_nm": 610, "reflectance_percent": 61}, "interband_ε2": {"0.5 eV": 25, "0.75 eV": 28, "1 eV": 27, "1.25 eV": 28, "1.5 eV": 25, "2 eV": 16, "3 eV": 9.0, "5 eV": 3.3}, "plasmonic_quality_−ε1/ε2_at_633_nm": 0.52, "colour_CIELAB": {"L*": 83, "a*": -1, "b*": -1, "C*": 1}, "sunlight_absorbed_by_an_opaque_piece_percent": 31, "daylight_through_a_10_nm_film_percent": 24, "width_of_hyperbolic_range_eV": 0.0, "absorption_of_a_small_sphere_in_water_um2_per_um3": {"400 to 700 nm": 18, "700 to 1350 nm": 4.7}, "mean_interband_ε2_from_800_to_2500_nm": 27}, "structure": {"cell": {"a": 3.193, "c": 10.076}, "sites": [["Mg", "2g", 0, 0, 0.3506], ["Mg", "2h", 0.5, 0.5, 0.1407], ["Rh", "1a", 0, 0, 0], ["Cu", "1d", 0.5, 0.5, 0.5]], "relaxed_in": "r²SCAN", "starting_structure": "a calculated one from the Alexandria database"}, "ground_state": {"method": "r²SCAN", "program": "dft", "energy_above_hull_meV_per_atom": 40, "magnetic_order": "none"}, "notes_on_the_results": {"notes": ["The free electrons' plasma energy is 6.09 eV (6.3 across c and 5.6 along c). The plasmon is given for light polarised across c, where the crystal conducts best. With the transitions between bands, the lowest plasmon lies at 12.42 eV, where that polarisation's ε₁ rises through zero and ε₂, with the free electrons' part, is 0.87.", "For light polarised across c, the ε₂ of the transitions between bands is already over 1 at 0.3 eV, the lowest energy that is looked at, so no onset is given. A clear window, in which it stays under 1 just above the plasmon, is looked for only where the plasmon lies under 5 eV.", "The absorption of a small sphere of it in water has no strong, clear peak between 0.5 and 5 eV, but rises to 164 μm² per μm³ by 5 eV. The sphere's plasmon needs ε₁ near −3.5 and a small ε₂.", "The remaining notes are on the crystal's structure and ground state.", "The crystal lies 40 meV per atom above another structure of this formula, one built by analogy with a form of Mg₄PdCu, in space group I422."]}, "run_times": {"this_property": ["r²SCAN single point with independent-particle optics (6 atoms, 588 k-points, 147-point k-mesh for the optics, 75 bands, k·p interpolation between the k-points): 45 s on 4 vCPUs (AMD EPYC)."]}}